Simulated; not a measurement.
{"formula": "CsOH·3H2O", "space_group": "P2_1/c", "property": "phonon spectrum", "method": {"name": "harmonic phonons by finite displacements in r²SCAN+rVV10", "program": "The DFT code for the forces and phonopy 4.13 for the interpolation, with our own scripts for the force constants and sums", "known_error": "In our tests of r²SCAN on insulators without moments, the highest optical frequency at Γ, without any longitudinal shift, was typically 1.3% from the measured one (91 crystals) and the entropy at 298 K 1.2% (62), with nine in ten within about 6 and 4%, but one soft polar mode was 30% too low."}, "notes": ["The force constants are from frozen waves at 8 distinct wavevectors, on a superlattice that is at least 11 Å across.", "The LO–TO splitting is from Born charges and ε∞ found by perturbation theory with r²SCAN.", "The optical frequencies at Γ are without the shift of the longitudinal modes.", "The sums over the modes are given whether or not the crystal survives to each temperature, and leave out anharmonicity and thermal expansion.", "An instability between the calculated wavevectors could be missed, as could a weak one to a uniform strain.", "The Debye temperature is that of a Debye spectrum with the same mean frequency, and can lie far from the usual one, which rests on the sound waves.", "The dispersion's lines are in the reciprocal axes of the conventional cell, and run from Γ up to the wave that doubles the primitive cell. A point with * is interpolated, which is least sure for the lowest branches, and can make a real mode imaginary. At ζ = 0 the longitudinal modes have their shift for that direction. Only the lowest and the highest modes are listed, and … stands for the rest.", "Wavevectors q are in the reciprocal axes of the conventional cell.", "The remaining notes are on the crystal's structure and ground state.", "The gap in r²SCAN+rVV10 is typically 20 to 30% too narrow, by our tests."], "caution": "Some of these results are doubtful; see the notes after them.", "structure": {"cell": {"a": 8.597, "b": 5.923, "c": 12.125, "beta": 127.78}, "sites": [["Cs", "4e", 0.1822, 0.1578, 0.2428], ["O", "4e", 0.002, 0.7067, 0.0973], ["O", "4e", 0.2696, 0.6281, 0.4361], ["O", "4e", 0.3042, 0.5345, 0.111], ["O", "4e", 0.4957, 0.1831, 0.1369], ["H", "4e", 0.1129, 0.1207, 0.4807], ["H", "4e", 0.1152, 0.6448, 0.1048], ["H", "4e", 0.3013, 0.6491, 0.0518], ["H", "4e", 0.3419, 0.5129, 0.5102], ["H", "4e", 0.3532, 0.6577, 0.4073], ["H", "4e", 0.4294, 0.6295, 0.263], ["H", "4e", 0.4235, 0.1724, 0.6268]], "relaxed_in": "r²SCAN+rVV10", "starting_structure": "a measured one from the Crystallography Open Database"}, "values": {"has_imaginary_modes": null, "highest_frequency_cm-1": 3540, "optical_frequencies_at_gamma_cm-1": [30, 38, 38, 41, 44, 50, 51, 52, 57, 58, 62, 62, 69, 71, 72, 75, 78, 82, 86, 87, 95, 98, 105, 107, 110, 114, 119, 132, 134, 174, 178, 179, 190, 194, 196, 201, 217, 229, 237, 242, 263, 282, 284, 285, 289, 298, 303, 306, 317, 323, 343, 365, 376, 411, 413, 431, 447, 660, 663, 700, 704, 709, 715, 716, 719, 723, 733, 735, 743, 748, 753, 797, 801, 829, 833, 841, 848, 855, 865, 866, 883, 904, 948, 979, 983, 1007, 1012, 1037, 1039, 1047, 1065, 1071, 1072, 1078, 1086, 1087, 1091, 1133, 1152, 1158, 1189, 1646, 1653, 1658, 1663, 1672, 1681, 1692, 1711, 1726, 1734, 1752, 1752, 2548, 2550, 2638, 2671, 2730, 2746, 2771, 2804, 3124, 3124, 3163, 3170, 3231, 3231, 3236, 3236, 3248, 3252, 3295, 3297, 3320, 3323, 3359, 3376, 3523, 3524, 3524, 3534], "highest_longitudinal_frequency_at_gamma_cm-1": 3540, "frequencies_at_zone_boundary_cm-1": {"q = (1/2, 0, 1/2)": [21, 21, 29, 29, 38, 38, 40, 40, 51, 51, 56, 56, 58, 58, 73, 73, 78, 78, 80, 80, 87, 87, 94, 94, 103, 103, 108, 108, 115, 115, 139, 139, 166, 166, 179, 179, 199, 199, 210, 210, 240, 240, 251, 251, 281, 281, 294, 294, 302, 302, 319, 319, 338, 338, 365, 365, 413, 413, 440, 440, 662, 662, 698, 698, 714, 714, 724, 724, 728, 728, 738, 738, 746, 746, 807, 807, 833, 833, 846, 846, 856, 856, 873, 873, 926, 926, 988, 988, 1016, 1016, 1029, 1029, 1054, 1054, 1070, 1070, 1083, 1083, 1095, 1095, 1136, 1136, 1181, 1181, 1650, 1650, 1662, 1662, 1678, 1678, 1696, 1696, 1742, 1742, 1745, 1745, 2549, 2549, 2679, 2679, 2736, 2736, 2789, 2789, 3124, 3124, 3166, 3166, 3236, 3236, 3243, 3243, 3270, 3270, 3293, 3293, 3326, 3326, 3374, 3374, 3523, 3523, 3529, 3529], "q = (1/2, 0, 0)": [22, 27, 30, 31, 36, 38, 40, 50, 52, 52, 52, 53, 58, 59, 62, 65, 72, 75, 81, 83, 86, 88, 91, 99, 103, 107, 111, 112, 115, 130, 137, 140, 165, 166, 168, 175, 197, 204, 213, 213, 242, 242, 247, 250, 276, 287, 288, 290, 304, 307, 309, 332, 332, 338, 358, 377, 404, 419, 435, 447, 660, 663, 697, 697, 711, 712, 715, 726, 730, 737, 738, 739, 747, 748, 801, 807, 827, 838, 844, 851, 852, 858, 875, 877, 908, 943, 988, 989, 1011, 1018, 1027, 1036, 1049, 1051, 1068, 1074, 1083, 1085, 1097, 1099, 1130, 1154, 1156, 1192, 1653, 1653, 1656, 1660, 1676, 1685, 1685, 1704, 1736, 1744, 1746, 1747, 2549, 2550, 2652, 2655, 2766, 2771, 2780, 2807, 3124, 3124, 3163, 3173, 3232, 3236, 3236, 3253, 3272, 3275, 3276, 3297, 3322, 3331, 3358, 3379, 3522, 3527, 3528, 3530], "q = (0, 0, 1/2)": [25, 25, 28, 28, 36, 36, 43, 43, 48, 48, 56, 56, 60, 60, 67, 67, 67, 67, 75, 75, 91, 91, 96, 96, 102, 102, 108, 108, 119, 119, 135, 135, 173, 173, 179, 179, 200, 200, 212, 212, 237, 237, 249, 249, 278, 278, 295, 295, 311, 311, 318, 318, 335, 335, 370, 370, 412, 412, 441, 441, 661, 661, 702, 702, 712, 712, 719, 719, 729, 729, 741, 741, 749, 749, 802, 802, 830, 830, 846, 846, 860, 860, 876, 876, 923, 923, 990, 990, 1005, 1005, 1043, 1043, 1049, 1049, 1075, 1075, 1086, 1086, 1095, 1095, 1137, 1137, 1179, 1179, 1652, 1652, 1659, 1659, 1675, 1675, 1701, 1701, 1731, 1731, 1753, 1753, 2549, 2549, 2651, 2651, 2762, 2762, 2822, 2822, 3124, 3124, 3174, 3174, 3232, 3232, 3236, 3236, 3250, 3250, 3296, 3296, 3322, 3322, 3373, 3373, 3524, 3524, 3534, 3534], "q = (0, 1/2, 0)": [28, 28, 32, 32, 41, 41, 42, 42, 44, 44, 55, 55, 64, 64, 70, 70, 75, 75, 79, 79, 84, 84, 92, 92, 100, 100, 109, 109, 129, 129, 138, 138, 161, 161, 190, 190, 198, 198, 213, 213, 238, 238, 245, 245, 274, 274, 284, 284, 303, 303, 319, 319, 345, 345, 364, 364, 426, 426, 437, 437, 657, 657, 707, 707, 711, 711, 716, 716, 727, 727, 745, 745, 747, 747, 794, 794, 841, 841, 850, 850, 862, 862, 871, 871, 945, 945, 983, 983, 1004, 1004, 1030, 1030, 1042, 1042, 1049, 1049, 1088, 1088, 1100, 1100, 1150, 1150, 1177, 1177, 1650, 1650, 1662, 1662, 1681, 1681, 1696, 1696, 1739, 1739, 1746, 1746, 2596, 2596, 2640, 2640, 2747, 2747, 2788, 2788, 3124, 3124, 3174, 3174, 3227, 3227, 3236, 3236, 3262, 3262, 3279, 3279, 3336, 3336, 3372, 3372, 3523, 3523, 3530, 3530], "q = (1/2, 1/2, 0)": [30, 30, 38, 38, 40, 40, 44, 44, 47, 47, 53, 53, 65, 65, 67, 67, 71, 71, 81, 81, 84, 84, 86, 86, 101, 101, 115, 115, 123, 123, 144, 144, 162, 162, 191, 191, 197, 197, 206, 206, 240, 240, 252, 252, 265, 265, 283, 283, 311, 311, 317, 317, 342, 342, 359, 359, 426, 426, 436, 436, 659, 659, 702, 702, 709, 709, 717, 717, 725, 725, 743, 743, 752, 752, 798, 798, 839, 839, 850, 850, 864, 864, 871, 871, 948, 948, 986, 986, 1010, 1010, 1020, 1020, 1034, 1034, 1052, 1052, 1083, 1083, 1108, 1108, 1146, 1146, 1180, 1180, 1650, 1650, 1661, 1661, 1678, 1678, 1702, 1702, 1734, 1734, 1750, 1750, 2604, 2604, 2615, 2615, 2750, 2750, 2797, 2797, 3124, 3124, 3171, 3171, 3233, 3233, 3236, 3236, 3250, 3250, 3294, 3294, 3335, 3335, 3369, 3369, 3526, 3526, 3527, 3527], "q = (0, 1/2, 1/2)": [32, 32, 34, 34, 36, 36, 45, 45, 48, 48, 51, 51, 68, 68, 69, 69, 77, 77, 77, 77, 87, 87, 89, 89, 105, 105, 109, 109, 133, 133, 136, 136, 160, 160, 188, 188, 194, 194, 213, 213, 237, 237, 248, 248, 267, 267, 291, 291, 303, 303, 318, 318, 353, 353, 355, 355, 427, 427, 435, 435, 657, 657, 706, 706, 708, 708, 718, 718, 725, 725, 743, 743, 752, 752, 794, 794, 844, 844, 848, 848, 866, 866, 867, 867, 955, 955, 972, 972, 1007, 1007, 1026, 1026, 1037, 1037, 1053, 1053, 1094, 1094, 1097, 1097, 1150, 1150, 1176, 1176, 1655, 1655, 1656, 1656, 1682, 1682, 1696, 1696, 1741, 1741, 1745, 1745, 2609, 2609, 2615, 2615, 2773, 2773, 2777, 2777, 3124, 3124, 3175, 3175, 3227, 3227, 3236, 3236, 3262, 3262, 3279, 3279, 3337, 3337, 3369, 3369, 3524, 3524, 3529, 3529], "q = (1/2, 1/2, 1/2)": [35, 35, 37, 37, 39, 39, 41, 41, 44, 44, 56, 56, 64, 64, 69, 69, 70, 70, 79, 79, 84, 84, 90, 90, 92, 92, 116, 116, 123, 123, 140, 140, 168, 168, 186, 186, 204, 204, 206, 206, 241, 241, 252, 252, 260, 260, 287, 287, 313, 313, 316, 316, 346, 346, 351, 351, 429, 429, 435, 435, 658, 658, 705, 705, 710, 710, 718, 718, 724, 724, 745, 745, 747, 747, 798, 798, 840, 840, 848, 848, 865, 865, 869, 869, 955, 955, 974, 974, 1012, 1012, 1025, 1025, 1042, 1042, 1044, 1044, 1086, 1086, 1104, 1104, 1146, 1146, 1180, 1180, 1648, 1648, 1664, 1664, 1678, 1678, 1702, 1702, 1733, 1733, 1750, 1750, 2598, 2598, 2628, 2628, 2740, 2740, 2797, 2797, 3124, 3124, 3170, 3170, 3234, 3234, 3236, 3236, 3249, 3249, 3295, 3295, 3334, 3334, 3371, 3371, 3526, 3526, 3526, 3526]}, "dispersion_cm-1": {"(ζ, 0, 0)": {"ζ = 0": [0, 0, 0, 30, 38, 38, 41, 45, 50, 51, 52, 57, 58, 62, 65, 70, 71, "…", 3359, 3376, 3524, 3524, 3526, 3534], "ζ = 1/4*": [14, 19, 29, 34, 36, 37, 39, 45, 48, 50, 51, 56, 57, 58, 65, "…", 3378, 3523, 3525, 3527, 3532], "ζ = 1/2": [22, 27, 30, 31, 35, 38, 40, 50, 52, 52, 53, 53, 58, 59, 62, "…", 3379, 3522, 3527, 3528, 3530]}, "(0, ζ, 0)": {"ζ = 0": [0, 0, 0, 30, 38, 38, 41, 44, 50, 51, 52, 57, 58, 62, 66, 69, 71, "…", 3359, 3394, 3523, 3524, 3524, 3540], "ζ = 1/4*": [14, 21, 29, 37, 37, 39, 43, 44, 49, 51, 53, 54, 59, 63, 66, "…", 3386, 3523, 3524, 3526, 3536], "ζ = 1/2": [28, 28, 32, 32, 41, 41, 42, 42, 45, 45, 55, 55, 64, 64, 70, 70, 75, 75, 79, 79, 84, 84, 92, 92, 100, 100, 109, 109, 129, 129, "…", 3279, 3279, 3336, 3336, 3372, 3372, 3523, 3523, 3530, 3530]}, "(0, 0, ζ)": {"ζ = 0": [0, 0, 0, 30, 38, 38, 41, 45, 50, 51, 52, 57, 58, 62, 65, 71, 72, "…", 3373, 3376, 3524, 3524, 3534, 3535], "ζ = 1/4*": [14, 14, 23, 34, 34, 39, 40, 45, 48, 50, 55, 57, 58, 62, 63, "…", 3373, 3375, 3524, 3524, 3534, 3534], "ζ = 1/2": [25, 25, 28, 28, 36, 36, 43, 43, 48, 48, 56, 56, 60, 60, 67, 67, 67, 67, 75, 75, 91, 91, 96, 96, 102, 102, 107, 107, 119, 119, "…", 3296, 3296, 3322, 3322, 3373, 3373, 3524, 3524, 3534, 3534]}}, "density_of_states": {"bin_width_cm-1": 200, "percent_of_modes": [26, 13, 3, 11, 9, 11, 0, 0, 8, 0, 0, 0, 1, 4, 0, 3, 8, 3]}, "mean_frequency_cm-1": 1097, "mean_frequency_by_element_cm-1": {"Cs": 50, "O": 348, "H": 1674}, "debye_temperature_of_the_mean_frequency_K": 2104, "widest_gap_cm-1": 795, "branch_groups": [{"branches": 32, "range_cm-1": [0, 146], "kinetic_energy_percent": {"O": 59, "Cs": 37}}, {"branches": 24, "range_cm-1": [157, 378], "kinetic_energy_percent": {"O": 91}}, {"branches": 4, "range_cm-1": [404, 451], "kinetic_energy_percent": {"O": 92}}, {"branches": 2, "range_cm-1": [657, 663], "kinetic_energy_percent": {"H": 99}}, {"branches": 12, "range_cm-1": [697, 754], "kinetic_energy_percent": {"H": 98}}, {"branches": 10, "range_cm-1": [794, 884], "kinetic_energy_percent": {"H": 98}}, {"branches": 16, "range_cm-1": [904, 1112], "kinetic_energy_percent": {"H": 97}}, {"branches": 4, "range_cm-1": [1130, 1192], "kinetic_energy_percent": {"H": 97}}, {"branches": 8, "range_cm-1": [1646, 1712], "kinetic_energy_percent": {"H": 94}}, {"branches": 4, "range_cm-1": [1726, 1753], "kinetic_energy_percent": {"H": 95}}, {"branches": 4, "range_cm-1": [2548, 2689], "kinetic_energy_percent": {"H": 91}}, {"branches": 4, "range_cm-1": [2730, 2839], "kinetic_energy_percent": {"H": 94}}, {"branches": 2, "range_cm-1": [3124, 3124], "kinetic_energy_percent": {"H": 91}}, {"branches": 2, "range_cm-1": [3163, 3182], "kinetic_energy_percent": {"H": 96}}, {"branches": 8, "range_cm-1": [3227, 3309], "kinetic_energy_percent": {"H": 94}}, {"branches": 2, "range_cm-1": [3320, 3337], "kinetic_energy_percent": {"H": 96}}, {"branches": 2, "range_cm-1": [3358, 3394], "kinetic_energy_percent": {"H": 92}}, {"branches": 4, "range_cm-1": [3522, 3540], "kinetic_energy_percent": {"H": 94}}], "zero_point_energy_meV_per_atom": 204.0, "vibrational_free_energy_meV_per_atom": {"50 K": 203, "100 K": 201, "200 K": 191, "298 K": 176, "600 K": 108, "1000 K": -20}, "vibrational_entropy_J_per_K_mol_atoms": {"50 K": 3.1, "100 K": 6.8, "200 K": 12.3, "298 K": 16.5, "600 K": 26.2, "1000 K": 35.3}, "isochoric_heat_capacity_J_per_K_mol_atoms": {"50 K": 4.1, "100 K": 6.6, "200 K": 9.5, "298 K": 11.7, "600 K": 16.2, "1000 K": 19.4}, "isochoric_specific_heat_at_298_K_J_per_g_K": 0.687, "mean_on_site_force_constant_N_per_m": {"Cs": 27, "O": 447, "H": 232}, "rms_displacement_along_one_axis_at_298_K_Å": null, "rms_displacement_along_one_axis_at_0_K_Å": null, "rms_displacement_by_axis_at_298_K_Å": null}, "ground_state": {"method": "r²SCAN+rVV10", "program": "dft", "energy_above_hull_meV_per_atom": 0, "magnetic_order": "none"}, "notes_on_the_results": {"notes": ["The zone's boundary is listed only where a wave doubles the cell. The softest mode there has 62% of its kinetic energy on Cs and 35% on O.", "A mode at Γ or on the zone's boundary is too soft, beside the calculation's noise, to be sure of its frequency or that it's real, so the displacements are unsettled and may be far off, and the sums at 50 to 200 K are less sure than the rest.", "The remaining notes are on the crystal's structure and ground state.", "Its volume ends 6% smaller than in the measured structure from which it began. The calculation leaves out thermal and zero-point expansion."]}, "run_times": {"this_property": ["r²SCAN+rVV10 single point, 329 runs: from 10 s (48 atoms, 32 k-points) to 73 s (96 atoms, 16 k-points) on 16 vCPUs (Intel Xeon), summing to 2.7 h.", "r²SCAN DFPT permittivity and Born charges with their ground state (48 atoms, 24 k-points, further k-points of its own for the field's response): 58 s on 16 vCPUs (Intel Xeon).", "phonopy, phonon spectrum and thermal properties from given force constants (48 atoms): 39 s on 4 vCPUs (Intel Xeon).", "phonopy, phonon density of states from given force constants (48 atoms): 5 s on 4 vCPUs (Intel Xeon).", "phonopy, phonon dispersion from given force constants (48 atoms): 3 s on 4 vCPUs (Intel Xeon).", "Together these used 43 vCPU-hours."]}}